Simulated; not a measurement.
{"title": "Diffusion of Re through hexagonal VN, by V vacancies", "series": ["Guests in hexagonal VN, on the V site", "Re in conducting nitrides, on a metal's site"], "method": "Plane-wave PAW DFT in our DFT code, in a neutral periodic cell of the ideal crystal, of fixed size, at 0 K, with no zero-point energy or spin–orbit coupling. The learned potential PET-OMat-S 1.0 proposed starting structures, and gives none of the values. r²SCAN relaxed them with quicker settings: a 2×2×2 k-mesh, a smearing of 0.2 eV, coarser grids, larger cores for a host's late metals, and plane waves that fade out around 390 eV. r²SCAN's energies are single points at those structures, on a 6×6×6 mesh (interpolated from a coarser one) with that cutoff at 510 eV and a search for lower electronic and magnetic states, and are extrapolated from a smearing of 0.1 eV to none. PBEsol, RPBE and optB86b-vdW gave single points on the coarse mesh, with spin only where r²SCAN has moments and with those structures stretched to each one's own lattice, and take r²SCAN's correction for the mesh.", "search": "The potential found 9 forms and tried 27 paths between them. r²SCAN then made 7 relaxations, screened the saddles that could matter by single points, and made 4 climbing-image elastic bands, from bent starts. No saddle's vibrations were calculated. The search allows one vacancy, within 4.8 Å of the guest, and at most one host atom on a wrong site, so it leaves out clusters of vacancies. This is diffusion through the perfect lattice, while in a real film grain boundaries are often much faster.", "definitions": "The migration barrier is the highest saddle of the lowest path found on which the guest can travel without end, over the defect's lowest form. The pair has to travel as a whole, so the vacancy must also get round the guest, or leave it and come back. A binding energy is positive where the two attract. The activation energies are the highest saddle over the lone guest on its site, with and without the cost of making the vacancy, and hold at low temperature while few guests are paired. But where a vacancy costs less than the binding energy, most guests on these sites are paired in equilibrium, so the one with equilibrium vacancies counts from the pair, and equals the migration barrier. Clusters aren't allowed for. A guest that prefers another sort of site has to pay that difference too. A removed host atom goes to a reservoir at either of two limits. Each is where the host meets that pure element (body-centred cubic V; N₂ gas) or, if that comes first, where the other element's vacancies cost nothing. Each method has its own limits, which are named as in r²SCAN. These are outer bounds, which ignore antisites, the host's other compounds and any that the guest would form. A relaxation volume is by how much the defect would swell the crystal at a fixed shape (which the bulk modulus also assumes), and directions are on the conventional cell's three axes.", "known_errors": "Against measurements, the main method's activation energies with equilibrium vacancies, taken at a pure element's chemical potential or midway between the two and not at these records' narrower limits, were 51% off on average (2.25 eV, and at worst 101% too high, for Mo in MoSi₂) for 10 cases in TiC, ZrC, NbC, NiAl, MoSi₂, TiSi₂, CoSi₂ and TiN, and 9 were too high. That misses our mark for the values. The other functionals erred alike. The cell's size and the search's limits explain a part. The rest, which wasn't tested, is probably that real samples are off stoichiometry, and diffuse by clusters of defects or along boundaries. So diffusion in a real film may be many decades faster. The barrier wasn't checked apart from the other terms. In tests, a final mesh 1.6 times as dense moved 9 barriers by 0.01 eV on average (0.4% of their size, and 0.03 eV at most), and 21 vacancies' formation energies by 0.03 eV on average (1.4% of their size, and 0.13 eV at most). Cells of twice the size moved 14 barriers by 0.09 eV on average (3.0% of their size, and 0.39 eV at most), and 12 vacancies' formation energies by 0.07 eV on average (2.3% of their size, and 0.29 eV at most). VASP in our DFT code's place moved 7 barriers by 0.01 eV on average (0.3% of their size, and 0.02 eV at most), and 4 vacancies' formation energies by 0.01 eV on average (0.3% of their size, and 0.02 eV at most). The search can miss a lower path or form. Of 53 routes that a test searched again, twice as hard and with other potentials, 4 ended with a saddle or a resting form over 0.1 eV lower, and 2 with one that much higher, by up to 23% of the barrier. Binding energies are less sure in proportion. The denser mesh moved 7 of them by 0.03 eV on average (9% of their size, and 0.06 eV at most), and the larger cells moved 10 by 0.04 eV (10%, and 0.14 eV at most).", "host": {"name": "hexagonal VN", "structure": "WC type", "space_group": "P-6m2 (187)", "r²SCAN lattice constants, Å": [2.728, 2.728, 2.633], "r²SCAN bulk modulus, GPa": 359, "supercell": "128 sites, at least 10.53 Å from their images", "formation energy, eV per atom": {"r²SCAN": -1.35, "PBEsol": -1.38, "RPBE": -0.97, "optB86b-vdW": -1.37}, "r²SCAN mean Bader charges, e": {"V": 1.49, "N": -1.49}, "r²SCAN chemical potentials, in eV from the pure elements'": {"V-rich": {"V": 0.0, "N": -2.71}, "N-rich": {"V": -2.71, "N": 0.0}}}, "values": {"migration barrier, eV": {"r²SCAN": 3.25, "PBEsol": 3.04, "RPBE": 2.8, "optB86b-vdW": 2.98}, "vacancy's formation energy, eV": {"against pure V": {"r²SCAN": 4.66, "PBEsol": 4.79, "RPBE": 4.03, "optB86b-vdW": 4.69}, "V-rich": {"r²SCAN": 4.66, "PBEsol": 4.79, "RPBE": 4.03, "optB86b-vdW": 4.69}, "N-rich": {"r²SCAN": 1.95, "PBEsol": 2.03, "RPBE": 2.08, "optB86b-vdW": 1.96}}, "activation energy with equilibrium vacancies, eV": {"V-rich": {"r²SCAN": 7.36, "PBEsol": 7.33, "RPBE": 6.36, "optB86b-vdW": 7.17}, "N-rich": {"r²SCAN": 4.65, "PBEsol": 4.57, "RPBE": 4.42, "optB86b-vdW": 4.44}}, "binding energy of the lowest pair, eV": {"r²SCAN": 0.54, "PBEsol": 0.51, "RPBE": 0.46, "optB86b-vdW": 0.5}, "activation energy at a fixed concentration of vacancies, eV": {"r²SCAN": 2.71, "PBEsol": 2.54, "RPBE": 2.33, "optB86b-vdW": 2.48}, "r²SCAN binding energy of a pair 4.72 Å apart, partly with the quicker settings, eV": -0.03, "the path's highest hop that moves the guest": {"in which": "the guest moves 2.49 Å", "its top over the lowest pair, eV": {"r²SCAN": 3.25, "PBEsol": 3.04, "RPBE": 2.8, "optB86b-vdW": 2.98}}, "directions": "That barrier is for travel along [0 0 1] or any equivalent. A vacancy that goes further than 4.8 Å from the guest wasn't tried, and might open more directions at that barrier.", "migration barrier in all three dimensions (an upper bound), eV": {"r²SCAN": 4.41, "PBEsol": 4.5, "RPBE": 4.18, "optB86b-vdW": 4.35}, "agreement": "r²SCAN, PBEsol, RPBE and optB86b-vdW put the migration barrier from 2.80 to 3.25 eV, a spread of 14% of r²SCAN's value."}, "rates": {"about": "Each is log₁₀ of a rate in s⁻¹, as ν exp(−E/kT) with that functional's energy. ν is 3.7 THz, the frequency in a sine-shaped well of the limiting hop's r²SCAN height, length and mass. That leaves out the entropy and the number of equivalent hops, which can add two or more decades, and an error of 0.1 eV is 0.75 decades at 400 °C.", "one pair's passages over the highest saddle": {"100 °C": {"r²SCAN": -31.3, "PBEsol": -28.5, "RPBE": -25.2, "optB86b-vdW": -27.6}, "400 °C": {"r²SCAN": -11.8, "PBEsol": -10.2, "RPBE": -8.4, "optB86b-vdW": -9.7}, "800 °C": {"r²SCAN": -2.7, "PBEsol": -1.7, "RPBE": -0.6, "optB86b-vdW": -1.4}}}, "the lowest form, in r²SCAN": {"form": "The guest is on a site of V, 0.07 Å from its centre. Empty site: V (2.6 Å from the guest).", "guest's nearest atoms' distances, Å": {"N": [2.04, 2.04, 2.04, 2.1, 2.1, 2.1]}, "guest's Bader charge, e": 1.46, "guest's Bader volume, Å³": 11.7, "guest's moment, μB": 0.01, "relaxation volume, Å³": 0.3, "atoms around the guest (x y z from it, Å)": "N 1.43 -0.83 1.19; N 0.00 1.66 1.19; N -1.44 -0.83 1.19; N -1.37 -0.79 -1.38; N 0.00 1.58 -1.38; N 1.37 -0.79 -1.38; V 1.38 -2.37 -0.07; V 2.74 -0.01 -0.07; V 1.36 2.38 -0.07; V -1.38 -2.37 -0.07; V -2.74 -0.01 -0.07; V -1.36 2.38 -0.07; V 0.00 0.00 -2.74; N 2.72 1.57 1.26; N 0.00 -3.14 1.26; N -2.72 1.57 1.26; N 2.73 1.58 -1.39; N 0.00 -3.15 -1.39; N -2.73 1.58 -1.39"}, "the highest saddle, in r²SCAN": {"on a hop in which": "the guest moves 2.49 Å", "guest's nearest atoms' distances, Å": {"N": [1.89, 1.89, 1.89]}, "guest's Bader charge, e": 1.25, "guest's Bader volume, Å³": 15.0, "guest's moment, μB": 0.0, "relaxation volume, Å³": 3.4, "atoms around the guest (x y z from it, Å)": "N 1.60 -0.92 0.42; N -1.60 -0.92 0.42; N 0.00 1.85 0.42; N 1.45 -0.84 -2.23; N -1.45 -0.83 -2.23; N 0.00 1.68 -2.23; V 1.39 -2.38 -0.88; V 2.76 -0.01 -0.88; V -1.39 -2.38 -0.88; V 1.36 2.40 -0.88; V -2.76 -0.01 -0.88; V -1.37 2.40 -0.88; N 0.00 -3.16 0.45; N 2.73 1.58 0.45; N -2.74 1.58 0.45; V 1.37 -2.35 1.78; V 2.72 -0.02 1.78; V -1.38 -2.35 1.78; V 1.34 2.37 1.78; V -2.72 -0.02 1.78; V -1.35 2.37 1.78; V 0.00 0.00 -3.41"}, "path": {"about": "Energies here are r²SCAN's with the quicker settings, over form A, which is the lowest with the final ones. These hops can be repeated without end, and each round advances the guest by 2.63 Å along [0 0 1] on average.", "forms": {"A": {"energy, eV": 0.0, "form": "The guest is on a site of V, 0.07 Å from its centre. Empty site: V (2.6 Å from the guest)."}, "B": {"energy, eV": 0.47, "form": "The guest is on a site of V, 0.01 Å from its centre. Empty site: V (3.8 Å from the guest)."}, "C": {"energy, eV": 0.57, "form": "The guest is on a site of V, 0.01 Å from its centre. Empty site: V (2.7 Å from the guest)."}}, "hops": [{"from": "A", "to": "B", "in which": "an atom of V moves 2.69 Å", "top, eV": 2.77}, {"from": "B", "to": "C", "in which": "an atom of V moves 2.43 Å", "top, eV": 2.95}, {"from": "C", "to": "B", "in which": "an atom of V moves 2.43 Å", "top, eV": 2.95}, {"from": "B", "to": "A", "in which": "an atom of V moves 2.69 Å", "top, eV": 2.77}, {"from": "A", "to": "A", "in which": "the guest moves 2.49 Å", "top, eV": 3.25}]}, "run_times": ["r²SCAN relaxation of the perfect supercell, in our DFT code (128 atoms): 50 s on 16 vCPUs (AMD EPYC).", "r²SCAN single points at the full cutoff, on the fine mesh with a search for lower electronic states, and on the coarse mesh, in our DFT code, 2 runs (127 to 128 atoms): 379 to 614 s each on 32 vCPUs (AMD EPYC).", "single points in PBEsol, RPBE, optB86b-vdW, in our DFT code, 2 runs (127 to 128 atoms): 97 to 128 s each on 8 vCPUs (AMD EPYC).", "relaxations of a reference crystal or molecule in each functional, in our DFT code, 8 runs (1 to 2 atoms): 7 to 26 s each on 8 vCPUs (AMD EPYC).", "a search for forms and paths with the learned potential PET-OMat-S 1.0, which only proposes structures (127 atoms): 708 s on 8 vCPUs (AMD EPYC).", "a stretch of the search for the lowest path, which is many r²SCAN relaxations and elastic bands, in our DFT code (127 atoms): 355 s on one H100.", "r²SCAN single points at the full cutoff, on the fine mesh with a search for lower electronic states, and on the coarse mesh, in our DFT code, 4 runs (127 to 128 atoms): 34 to 98 s each on one H100.", "single points in PBEsol, RPBE, optB86b-vdW, in our DFT code, 2 runs (127 to 128 atoms): 10 to 78 s each on one H100.", "a search for single sites' forms with the learned potential PET-OMat-S 1.0, which only proposes structures, 2 runs (127 to 128 atoms): 46 to 734 s each on 4 vCPUs (AMD EPYC, Intel Xeon).", "r²SCAN relaxations of one site, in our DFT code, 2 runs (127 to 128 atoms): 66 to 205 s each on 8 vCPUs (AMD EPYC, AMD EPYC 9755)."]}